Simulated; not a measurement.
{"formula": "NiAl2Cr3S8", "space_group": "R3m", "property": "band gap and magnetic moments under pressure", "method": {"name": "r²SCAN, from cells of slightly less and more volume with the shape and atoms relaxed, at 0 K", "program": "dft", "known_error": "In our tests of r²SCAN on nine mostly stiff crystals without moments, the gap's dE/d ln V was on average 1.0 eV from the measured one and its dE/dP 7 meV per GPa, though a soft crystal's error per GPa can be many times that, and those tests say nothing of a magnet's slopes."}, "notes": ["The remaining notes are on the crystal's structure and ground state.", "r²SCAN's large moments can open a gap in a chalcogenide or pnictide of Fe, Co or Ni that is really a metal, as FeSe is, though a real gap may also be over twice as wide.", "r²SCAN can choose the wrong magnetic order, or give one to a crystal that really has none."], "caution": "Some of these results are doubtful; see the notes after them.", "structure": {"cell": {"a": 6.979, "c": 17.259}, "sites": [["Ni", "3a", 0, 0, 0], ["Al", "3a", 0, 0, 0.252], ["Al", "3a", 0, 0, 0.6303], ["Cr", "9b", 0.174, 0.826, 0.458], ["S", "3a", 0, 0, 0.384], ["S", "3a", 0, 0, 0.8713], ["S", "9b", 0.1585, 0.8415, 0.7108], ["S", "9b", 0.1769, 0.8231, 0.2066]], "relaxed_in": "r²SCAN", "starting_structure": "a guess, made by putting other elements into another crystal's structure, and relaxing or resizing it with learned potentials"}, "values": {"gap_slope_with_pressure_meV_per_GPa": -2.0, "gap_slope_with_log_volume_eV": 0.19, "least_direct_gap_slope_with_log_volume_eV": 0.89, "log_moment_slope_with_log_volume": 0.56, "hydrostatic_bulk_modulus_GPa": 94.5}, "ground_state": {"method": "r²SCAN", "program": "dft", "energy_above_hull_meV_per_atom": 0, "band_gap_eV": 0.59, "magnetic_order": "antiferromagnetic"}, "notes_on_the_results": {"notes": ["With 2% less and more volume (steps of 0.02 in ln V), and the shape and atoms relaxed, in the same magnetic order, the pressure changes by +1.97 and −1.81 GPa, which is a bulk modulus of 94.5 GPa. Each 1% of volume changes a by 0.35% and c by 0.29%.", "The r²SCAN gap changes by −7 meV when squeezed and by +1 meV when stretched, so dE/d ln V is 0.19 eV and dE/dP is −2.0 meV per GPa. The two sides differ, so that slope is rough.", "The least direct gap changes by −19 meV when squeezed and by +17 meV when stretched, so its dE/d ln V is 0.89 eV and its dE/dP is −9.4 meV per GPa.", "The integral of the spin density's size, which is 0.79 μB per atom, changes by −1.13% when squeezed and by +1.10% when stretched, so d ln m/d ln V is 0.56.", "A slope of under 1 eV in the volume is within the method's error, so even its sign is unsure.", "The remaining notes are on the crystal's structure and ground state.", "In its magnetic order, a distortion strains the crystal by up to 1.8% and shifts atoms by up to 0.08 Å, which is averaged out in the structure that is given."]}, "run_times": {"this_property": ["r²SCAN relaxation in a fixed cell, 7 runs (28 atoms, 90 k-points, spin-polarised): from 59 s (2 steps) to 1.9 min (4 steps) on 16 vCPUs (AMD EPYC), summing to 11 min.", "r²SCAN single point with band energies, 3 runs (28 atoms, 90 k-points, bands at 39 k-points, spin-polarised): 48 to 77 s each on 16 vCPUs (AMD EPYC), summing to 3.3 min.", "Together these used 3.8 vCPU-hours."]}}